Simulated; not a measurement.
{"formula": "IrSbTe", "space_group": "P2_1/c", "property": "electric field gradients and quadrupole couplings", "method": {"name": "r²SCAN", "program": "dft", "known_error": "These runs use's own PAW data, which differ from the ground state's."}, "notes": ["The gradients are for atoms at rest. Vzz is the tensor's principal value of largest size. A coupling is the size of eQVzz/h, for the isotope's tabulated quadrupole moment Q (Stone, IAEA, INDC(NDS)-0833, 2021).", "Spin–orbit coupling is left out, which can move the gradients at and beside Ir, Sb and Te. In our tests it moved some heavy elements' by next to nothing, and Bi's in Bi₂Se₃ by over half."], "caution": "The crystal's structure or ground state is in some doubt; see the notes after the results.", "values": {"sites": {"Ir": {"Vzz_1e21_V_per_m2": -6.93, "asymmetry": 0.77, "Vzz_axis": "at 88° to its shortest bond (to Sb)", "isotope": "191Ir", "quadrupole_coupling_size_MHz": 137, "highest_NQR_line_MHz": 74.8}, "Sb": {"Vzz_1e21_V_per_m2": 33.4, "asymmetry": 0.11, "isotope": "121Sb", "quadrupole_coupling_size_MHz": 439, "highest_NQR_line_MHz": 131}, "Te": {"Vzz_1e21_V_per_m2": -12.0, "asymmetry": 0.64}}}, "structure": {"cell": {"a": 6.699, "b": 6.44, "c": 6.685, "beta": 104.81}, "sites": [["Ir", "4e", 0.2479, 0.0032, 0.2504], ["Sb", "4e", 0.1359, 0.1335, 0.8637], ["Te", "4e", 0.3557, 0.6291, 0.1454]], "relaxed_in": "r²SCAN", "starting_structure": "a calculated one from the Alexandria database"}, "ground_state": {"method": "r²SCAN", "program": "dft", "energy_above_hull_meV_per_atom": 0, "magnetic_order": "none"}, "notes_on_the_results": {"notes": ["By Löwdin's projections in the DFT code, Ir's d orbitals hold 8.16 electrons, and dxy + dx²−y² − (dxz + dyz)/2 − dz² is +0.02, with z along the axis of Vzz. These counts move charge from anions to cations, so they compare only between sites with like neighbours, and to about 0.03 electron. A positive imbalance makes Vzz more positive, but uneven p orbitals, which aren't counted, often outweigh it.", "The gradient at Ir is less sure than the known error says.", "The remaining notes are on the crystal's structure and ground state.", "Without spin–orbit coupling, a narrow gap in r²SCAN of a compound of Sb, Te, Hg or Tl can be too wide as well as too narrow."]}, "run_times": {"this_property": ["r²SCAN single point with electric field gradients (12 atoms, 144 k-points): 12 s on 4 vCPUs (AMD EPYC).", "r²SCAN single point (12 atoms, 144 k-points): 40 s on 4 vCPUs (AMD EPYC).", "Together these used 3.5 vCPU-minutes."]}}